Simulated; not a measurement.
{"formula": "BaPt3Al2", "space_group": "P6/mmm", "property": "relaxed structure and formation energy", "method": {"name": "r²SCAN", "program": "our DFT code", "known_error": "On alloys and other crystals with few anions or none in our tests, it missed measured formation enthalpies by 0.05 eV per atom and volumes by 1.5% on average. Its competing phases and elements may have used one too. Put on one zero, their energies agreed within 0.13 meV per atom in nine of ten, but about one magnetic run in fifty ended in another state."}, "notes": ["A learned potential took the relaxation's first steps, and DFT finished it. No distortion of lower symmetry was looked for, except any that an order of spins or orbitals brings, so the crystal may be unstable against one.", "The values with spin–orbit coupling rest on a further run, with no atom moved. All the others leave it out. In our tests on six compounds, our DFT code and VASP differed by 0.01 eV per atom on average in the coupling's effect on the formation energy.", "The hull is built from a list of measured and predicted phases of these elements, in the same method. Most of those were relaxed by a learned potential and then loosely by DFT, which in a few left the potential's cell as it was.", "In our tests the cohesive energies of 22 transition metals missed by 0.4 eV per atom on average, and a compound carries its elements' errors in proportion.", "The states at the Fermi level are averaged over about 0.1 eV.", "The formation energy is relative to bcc Ba, fcc Pt and fcc Al.", "Our list of phases has no other structure of this formula, so none was compared."], "structure": {"cell": {"a": 5.807, "c": 3.906}, "sites": [["Ba", "1a", 0, 0, 0], ["Pt", "3g", 0.5, 0, 0.5], ["Al", "2c", "1/3", "2/3", 0]], "relaxed_in": "r²SCAN", "before_relaxation": {"source": "a calculated one from the Alexandria database", "space_group": "P6/mmm", "cell": {"a": 5.815, "c": 3.97}, "sites": [["Ba", "1a", 0, 0, 0], ["Pt", "3g", 0.5, 0, 0.5], ["Al", "2c", "1/3", "2/3", 0]]}}, "values": {"formation_energy_eV_per_atom": -1.033, "energy_above_hull_meV_per_atom": 5, "cohesive_energy_eV_per_atom": 5.41, "band_gap_eV": 0.0, "states_at_fermi_level_per_eV_per_atom": 0.36, "unenhanced_sommerfeld_coefficient_mJ_per_K2_per_mol_of_atoms": 0.85, "density_g_per_cm3": 11.3, "volume_Å3_per_atom": 19.02, "magnetic_order": "none", "formation_energy_with_spin_orbit_eV_per_atom": -1.003, "band_gap_with_spin_orbit_eV": 0.0, "states_at_fermi_level_with_spin_orbit_per_eV_per_atom": 0.34, "dimensions_of_bonding": 3, "is_polar": false, "nearest_neighbours_Å": {"Pt–Al": 2.57, "Ba–Al": 3.35}, "neighbours": {"Ba": "6 Al at 3.35 Å, 12 Pt at 3.50 Å and 2 Ba at 3.91 Å", "Pt": "4 Al at 2.57 Å, 4 Pt at 2.90 Å and 4 Ba at 3.50 Å", "Al": "6 Pt at 2.57 Å, 3 Ba at 3.35 Å and 3 Al at 3.35 Å"}, "lowest_mixture_of_other_formulas": [{"formula": "PtAl", "space_group": "P2_13", "share_of_atoms": 0.667, "formation_energy_eV_per_atom": -1.11, "structure_is_from": "the Materials Project"}, {"formula": "BaPt", "space_group": "P6_3/mmc", "share_of_atoms": 0.333, "formation_energy_eV_per_atom": -0.893, "structure_is_from": "the Materials Project"}], "energy_above_that_mixture_meV_per_atom": 5}, "notes_on_the_results": {"notes": ["The relaxed crystal is itself among the listed phases, one built by analogy with a form of SrPt₃Al₂.", "No lower state came from starting with parallel spins."]}, "run_times": {"relaxation_and_ground_state": ["The learned potential PET-MAD, first guess at the structure, which DFT may not use (6 atoms): 12 s on 4 vCPUs (AMD EPYC).", "Our DFT code, r²SCAN single point, 5 runs (6 atoms): from 6 s (324 k-points, light settings) to 11 s (324 k-points, spin-polarised, light settings) on 4 vCPUs (AMD EPYC), summing to 47 s.", "Our DFT code, r²SCAN relaxation (6 atoms, 490 k-points, 6 steps): 15 s on 4 vCPUs (AMD EPYC).", "Our DFT code, r²SCAN relaxation (6 atoms, 1,053 k-points, 4 steps): 9 s on 16 vCPUs (AMD EPYC).", "Our DFT code, r²SCAN single point with band energies (6 atoms, 490 k-points, bands at 185 k-points): 12 s on 4 vCPUs (AMD EPYC).", "Our DFT code, r²SCAN single point with density of states (6 atoms, 200 k-points, 1,600-point k-mesh for the density of states): 11 s on 4 vCPUs (AMD EPYC).", "Our DFT code, r²SCAN+SOC single point with density of states (6 atoms, 200 k-points, 1,600-point k-mesh for the density of states): 12 s on 16 vCPUs (AMD EPYC).", "Together these used 12 vCPU-minutes."]}}